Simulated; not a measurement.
{"formula": "C10H26O6P2Sn", "space_group": "P-1", "property": "Seebeck coefficient against doping and temperature", "of": {"carriers": "holes"}, "method": {"name": "Boltzmann equation at a constant relaxation time, on r²SCAN's bands with spin–orbit coupling and without rVV10", "program": "The DFT code and BoltzTraP2 26.3.1", "known_error": "In our only tests with gaps over 1 eV in r²SCAN, on three oxides and TiCoSb, whose gaps reach 2.2 eV, it fell short of all 14 measured coefficients, typically by a third. Our checks add no k-points between the lines that a note describes, so a value can occasionally be off by several times what they show, above all where many bands cross near an edge, as in a supercell."}, "notes": ["Each mass is that of one parabolic band with as many holes and the same conductivity or Seebeck coefficient.", "While one sign of carrier conducts, the coefficient depends on how the relaxation time changes with energy, and not on its length. The second set of values has scattering in proportion to the density of states, which in doped crystals missed measurements by more, nearly always falling short, and sometimes had the wrong sign.", "The highest power factor is sought among the dopings of 10¹⁷ to 10²¹ per cm³ that give the coefficient the carriers' own sign, and leave the Fermi level within 0.5 eV of the gap.", "Doping only moves the Fermi level in the static crystal's bands, which is crude at 10²¹ per cm³. Phonon drag and polarons are left out, and whether the crystal can be so doped or so heated isn't calculated.", "The remaining notes are on the crystal's structure and ground state.", "The gap in r²SCAN+rVV10 is typically 20 to 30% too narrow, by our tests."], "caution": "Some of these results are doubtful; see the notes after them.", "structure": {"cell": {"a": 5.099, "b": 7.532, "c": 11.158, "alpha": 85.82, "beta": 81.85, "gamma": 72.85}, "sites": [["Sn", "1a", 0, 0, 0], ["H", "2i", 0.0643, 0.287, 0.8661], ["H", "2i", 0.0689, 0.3851, 0.6545], ["H", "2i", 0.1474, 0.7504, 0.4943], ["H", "2i", 0.1542, 0.8665, 0.2731], ["H", "2i", 0.1652, 0.9663, 0.6951], ["H", "2i", 0.1333, 0.3265, 0.4344], ["H", "2i", 0.1768, 0.088, 0.4644], ["H", "2i", 0.1887, 0.4576, 0.0462], ["H", "2i", 0.2399, 0.619, 0.7741], ["H", "2i", 0.3722, 0.1031, 0.8416], ["H", "2i", 0.3841, 0.2146, 0.6171], ["H", "2i", 0.5101, 0.5071, 0.6608], ["H", "2i", 0.4891, 0.5809, 0.1865], ["C", "2i", 0.0696, 0.1106, 0.7215], ["C", "2i", 0.0764, 0.226, 0.5005], ["C", "2i", 0.1475, 0.1402, 0.8435], ["C", "2i", 0.1588, 0.242, 0.6242], ["C", "2i", 0.4594, 0.5446, 0.7555], ["P", "2i", 0.3473, 0.2892, 0.094], ["O", "2i", 0.1869, 0.1488, 0.1113], ["O", "2i", 0.3778, 0.7588, 0.9855], ["O", "2i", 0.377, 0.3349, 0.2269]], "relaxed_in": "r²SCAN+rVV10", "starting_structure": "a measured one from the Crystallography Open Database"}, "values": {"net_doping_per_cm3": [1e+18, 1e+19, 1e+20, 1e+21], "seebeck_coefficient_microvolt_per_K": {"300 K": [656, 458, 260, 78], "600 K": [722, 523, 325, 126], "900 K": [748, 550, 351, 148]}, "seebeck_coefficient_with_scattering_by_density_of_states_microvolt_per_K": {"300 K": [622, 424, 224, 20], "600 K": [685, 487, 288, 84], "900 K": [718, 520, 321, 116]}, "seebeck_coefficient_by_axis_microvolt_per_K": {"best conducting": {"300 K": [655, 457, 260, 75], "600 K": [717, 519, 320, 120], "900 K": [744, 545, 346, 142]}, "second": {"300 K": [645, 447, 249, 67], "600 K": [719, 521, 322, 128], "900 K": [750, 552, 353, 152]}, "third": {"300 K": [773, 574, 377, 176], "600 K": [795, 596, 397, 190], "900 K": [796, 598, 398, 192]}}, "conductivity_over_relaxation_time_1e18_per_ohm_m_s": {"300 K": [0.0059, 0.059, 0.57, 3.8], "600 K": [0.0028, 0.028, 0.27, 2.1], "900 K": [0.0017, 0.017, 0.16, 1.3]}, "conductivity_over_relaxation_time_by_axis_1e18_per_ohm_m_s": {"best conducting": {"300 K": [0.014, 0.14, 1.3, 8.9], "600 K": [0.0064, 0.064, 0.62, 4.7], "900 K": [0.0037, 0.037, 0.36, 2.9]}, "second": {"300 K": [0.0035, 0.035, 0.33, 1.9], "600 K": [0.0015, 0.015, 0.15, 1.1], "900 K": [0.00091, 0.0091, 0.089, 0.73]}, "third": {"300 K": [0.0004, 0.004, 0.042, 0.55], "600 K": [0.00041, 0.0041, 0.041, 0.4], "900 K": [0.00032, 0.0032, 0.032, 0.3]}}, "fermi_level_below_the_valence_band_top_eV": {"300 K": [-0.15, -0.09, -0.03, 0.05], "600 K": [-0.36, -0.24, -0.12, 0.01], "900 K": [-0.59, -0.41, -0.23, -0.04]}, "conductivity_mass_in_electron_masses": {"300 K": [4.7, 4.8, 4.9, 7.5], "600 K": [10, 10, 10, 14], "900 K": [17, 17, 17, 21]}, "seebeck_mass_in_electron_masses": {"300 K": [3.5, 3.5, 3.4, 2.7], "600 K": [2.9, 2.9, 2.9, 2.4], "900 K": [2.4, 2.4, 2.4, 2.0]}, "highest_power_factor_over_relaxation_time_1e10_W_per_m_K2_s": {"300 K": 4.5, "600 K": 4.2, "900 K": 3.3}, "doping_at_that_power_factor_per_cm3": {"300 K": 3e+20, "600 K": 4e+20, "900 K": 5e+20}, "seebeck_coefficient_at_that_power_factor_microvolt_per_K": {"300 K": 184, "600 K": 199, "900 K": 203}, "gap_of_these_bands_eV": 5.95}, "ground_state": {"method": "r²SCAN+rVV10", "program": "dft", "energy_above_hull_meV_per_atom": 101, "magnetic_order": "none"}, "notes_on_the_results": {"notes": ["The bands have a gap of 5.95 eV, against a gap of 5.95 eV without spin–orbit coupling.", "Within 0.3 eV of their top, the valence bands have maxima at the zone-boundary point k = (0, 0.5, 0.5) (one valley) and at the zone-boundary point k = (0, 0.5, 0.5) (one valley, 0.13 eV lower). Here k is in the reciprocal axes of the conventional cell. Valleys with a barrier of under 15 meV between them count as one. Where two bands cross, the interpolation can make the crossing look like a valley.", "The sums count the calculated bands' states within 1.2 eV of the band edges, with BoltzTraP2's limit on the Fermi function's argument (fd._FD_XMAX) set to 60. For the second set, our script finds the mean squared velocity at each energy in bins of 0.005 meV, on up to eight randomly shifted k-meshes.", "BoltzTraP2 interpolated the bands from 1,035 k-points that symmetry leaves distinct, and misses further points near the edges by about 1 meV. The crystal's lattice planes lie up to 11.0 Å apart, so each k-point near a band edge was put on a line of 16 across the zone, at right angles to those planes. As a check, the sums were repeated with lines of half as many, and with a Fourier series that is smoother from one line to the next, each time with other random shifts. That changes the given tables of Seebeck coefficients and conductivities by 1% or less, with a coefficient's size taken as at least 86 μV/K and at most 500.", "The values without an axis are for grains of all orientations side by side. In so low a symmetry the axes are the conductivity's principal ones, which are found anew at each doping and temperature. It can conduct under 5% as well along the third as it does at best, so the coefficient there is of little use."]}, "run_times": {"this_property": ["r²SCAN single point, 2 runs (45 atoms): 6 s (24 k-points) and 43 s (112 k-points) on 16 vCPUs.", "r²SCAN single point with band energies, 2 runs (45 atoms, 24 k-points): 8 s (bands at 23 k-points) and 15 s (bands at 107 k-points) on 16 vCPUs (AMD EPYC).", "r²SCAN+SOC single point with band energies, 2 runs (45 atoms, 24 k-points): 41 s (bands at 58 k-points) and 94 s (bands at 159 k-points) on 16 vCPUs (AMD EPYC).", "r²SCAN+SOC single point with band energies, 4 runs (45 atoms, 24 k-points, bands at 215 k-points): 1.7 to 7.7 min each on 16 vCPUs (Intel Xeon), summing to 15 min.", "BoltzTraP2, band interpolation and Boltzmann transport, 3 runs (45 atoms, 10 bands): from 18 s (519 irreducible k-points) to 42 s (1,035 irreducible k-points) on 4 vCPUs (Intel Xeon), summing to 89 s.", "BoltzTraP2, band interpolation and search for valleys (45 atoms, 10 bands, 181 irreducible k-points): 2 s on 4 vCPUs (Intel Xeon).", "Together these used 5.0 vCPU-hours."]}}